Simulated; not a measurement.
{"material": "amorphous Sn₇₁Ga₁₅In₁₄ oxide", "nominal_atomic_percent": {"Ga": 5.25, "In": 4.9, "O": 64.97, "Sn": 24.87}, "how_its_cells_were_made": "The learned potential PET-MAD-S 1.6 cooled 6 melts of about 100 atoms (starting temperature 3100 to 3900 K) at 69 to 240 K/ps, with its pressure corrected to DFT's, to 45% of their starting temperature, and then to 300 K in a few ps. VASP, in r²SCAN+rVV10 without spin, then relaxed each glass's atoms and volume at 0 K. Springs kept the hot anions from pairing. So fast a quench leaves more disorder than a real glass has, and the composition may really crystallise or unmix.", "cell": "Number 2 of 6. One cell's values scatter about the glass's.", "atoms_in_the_cell": {"Ga": 5, "In": 5, "O": 65, "Sn": 25}, "structure": {"method": "A learned potential's quench, last relaxed in r²SCAN+rVV10 by our DFT code.", "cubic_cell_side_angstrom": 10.893, "positions_angstrom": {"Ga": [[1.35, 7.38, 1.25], [7.91, 9.05, 7.95], [5.25, 5.12, 8.85], [1.89, 7.29, 5.84], [4.91, 8.08, 7.35]], "In": [[1.96, 0.93, 6.73], [8.47, 5.47, 7.61], [4.62, 7.88, 10.53], [8.92, 1.31, 7.3], [5.4, 2.63, 10.74]], "O": [[10.75, 8.25, 0.38], [5.28, 3.53, 5.4], [3.15, 6.81, 1.98], [0.77, 10.72, 10.42], [6.57, 10.44, 1.49], [7.55, 9.21, 9.94], [5.76, 1.15, 3.97], [1.39, 9.99, 7.68], [0.27, 8.35, 5.24], [0.85, 2.27, 9.19], [4.61, 4.63, 2.32], [10.45, 9.75, 3.24], [4.16, 9.36, 8.76], [3.81, 9.78, 0.36], [2.92, 0.33, 2.98], [9.12, 10.1, 6.87], [9.13, 0.85, 9.35], [5.54, 7.03, 8.77], [7.84, 8.67, 4.16], [6.22, 4.6, 0.12], [1.55, 3.87, 2.31], [3.74, 5.77, 10.19], [4.68, 3.22, 8.86], [8.11, 7.46, 6.91], [3.83, 5.25, 7.51], [7.29, 5.09, 5.86], [5.24, 7.46, 5.58], [4.92, 9.04, 3.01], [8.91, 6.01, 9.67], [8.77, 6.21, 4.12], [4.8, 1.84, 1.67], [10.03, 4.7, 6.26], [6.2, 9.49, 7.33], [6.09, 6.68, 3.37], [2.78, 8.52, 4.67], [9.62, 8.46, 8.8], [0.18, 6.66, 2.69], [8.63, 8.19, 1.7], [10.08, 3.62, 3.45], [2.27, 7.95, 10.08], [1.7, 9.1, 1.96], [7.02, 3.89, 3.19], [7.49, 2.33, 0.09], [6.95, 4.49, 8.64], [9.26, 3.52, 8.56], [2.83, 5.9, 4.88], [3.14, 3.14, 0.17], [3.17, 2.92, 4.21], [4.29, 0.83, 6.49], [8.05, 2.33, 5.57], [9.3, 0.28, 0.91], [8.59, 5.35, 1.27], [10.84, 1.82, 6.74], [0.74, 6.96, 7.37], [6.2, 7.31, 0.91], [1.13, 5.66, 0.53], [10.05, 3.47, 0.34], [3.08, 7.7, 7.23], [2.26, 3.04, 6.96], [3.12, 0.91, 8.86], [1.21, 0.71, 4.74], [5.73, 0.6, 10.05], [1.44, 4.68, 8.8], [6.77, 1.21, 7.6], [0.64, 1.2, 1.68]], "Sn": [[9.72, 7.88, 3.56], [2.95, 4.89, 1.12], [2.72, 2.99, 9.13], [6.62, 5.41, 1.87], [4.56, 10.77, 1.94], [10.54, 1.62, 10.65], [4.11, 7.28, 3.76], [0.14, 3.59, 7.63], [7.16, 6.98, 5.19], [2.41, 9.97, 9.6], [5.1, 0.17, 8.22], [2.35, 6.46, 8.67], [8.23, 4.13, 10.32], [1.57, 9.84, 3.84], [8.94, 7.76, 10.58], [10.57, 4.75, 1.88], [5.16, 2.95, 3.33], [6.1, 1.71, 5.82], [3.47, 4.21, 5.85], [0.01, 10.06, 1.28], [6.81, 8.65, 2.37], [8.63, 4.09, 4.69], [1.69, 2.03, 3.15], [7.63, 0.29, 10.69], [10.69, 8.84, 7.21]]}}, "density": {"method": "The volume that VASP's r²SCAN+rVV10 gave after the learned potential's quench.", "known_error": "It was 4% from the measured density (root mean square) in 45 oxide glasses and dense films.", "g_per_cm3": 6.33}, "thermal_conductivity": {"method": "Calculated by the harmonic theory of Allen and Feldman, in r²SCAN+rVV10 without spin, by our plane-wave PAW DFT code. That relaxed the cell's atoms again at its volume, to 0.003 eV/Å, and found its force constants by perturbation theory, at 500 eV and Γ. They were interpolated to 4×4×4 wavevectors, with the long-ranged forces of the Born charges. A mode's diffusivity sums its couplings to the others by the heat flux, and we gave that sum's delta function a Gaussian's standard deviation of 1.1 meV, which is four spacings of the lower half of the modes. The modes have Bose–Einstein statistics, and the structure is frozen at every temperature. Anharmonicity, the long free paths of sound waves, any electrons' heat and a film's interfaces are left out.", "known_error": "It usually reads low, and it failed its check on films. For about 55 bulk oxide glasses at room temperature, it gave a median 0.8 of the measured value, and 0.65 to 1.1 for eight in ten. About a quarter of those were measured as diffusivities, which we multiplied by our own heat capacities. For 19 oxide and nitride films the median was 0.8 too, but that range was 0.5 to 1.6, and it predicted the changes between one laboratory's films no better than assuming none. In–Zn and In–Ga–Zn oxides read 0.45 to 0.75, and no oxide of Hf or Zr could be checked. Other temperatures are nearly unchecked, and the cold values can be much lower still, as Si₃N₄'s was at 100 K.", "at_300_k_w_per_m_k": 0.778, "along_x_y_and_z_at_300_k_w_per_m_k": [0.788, 0.778, 0.769], "by_temperature_w_per_m_k": {"100 K": 0.4, "150 K": 0.545, "200 K": 0.651, "250 K": 0.725, "300 K": 0.778, "400 K": 0.844, "500 K": 0.88, "600 K": 0.901}}, "dielectric_response": {"method": "Perturbation theory in r²SCAN+rVV10 by our DFT code, on a shifted 2×2×2 mesh, with the ions' part from the harmonic modes at Γ. One soft mode can dominate that part in a cell.", "known_error": "These weren't themselves checked against measurements. In 356 oxide cells both constants were a median 2% above those of a method in VASP, whose static constant erred by about 25% against measured oxides. That one was 1.6 to 1.8 times too high for five of nine films with much La or Zr, and only 0.4 to 0.6 of the four highest measured constants, those of Nb₂O₅, SrTa₂O₆, LaLuO₃ and a bismuth borate.", "electronic_dielectric_constant": 4.19, "static_dielectric_constant": 12.2, "mean_born_charges_e": {"Ga": 3.08, "In": 3.36, "O": -2.06, "Sn": 4.07}}, "notes_on_the_results": {"remarks": ["1 of the 6 melts showed Bragg peaks at first, and ended amorphous only when cooled again, faster."]}, "run_times": ["r²SCAN+rVV10 relaxation, perturbation theory with a field and Allen–Feldman sums in our DFT code (100 atoms): 684 s on 16 vCPUs (AMD EPYC)."]}